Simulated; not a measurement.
{"formula": "Ga2S3", "space_group": "Cc", "property": "relaxed structure and ground state", "method": {"name": "MS2", "program": "VASP 6.6.1", "in_general": "The crystal is relaxed with density functional theory in VASP, a plane-wave PAW code, using MS2, a meta-GGA functional, with spin. DFT starts from a learned potential's guess (PET-MAD or PET-OMat) where that lies near the starting structure, and from the starting structure too where the guess goes far. A few collinear magnetic orders are tried wherever a moment survives, and the relaxation keeps the starting symmetry unless such an order lowers it. All this is at 0 K, for perfectly ordered crystals, without zero-point energy, spin–orbit coupling, a Hubbard U or long-range dispersion forces. VASP gives the energies, forces and stresses, and our own optimiser moves the atoms and the cell, with the stress corrected for the finite cutoff. In our tests, runs on one structure settled in states up to 0.17 eV per atom apart, and volumes were up to 8% too small."}, "structure": {"cell": {"a": 11.287, "b": 6.47, "c": 7.053, "beta": 121.04}, "sites": [["Ga", "4a", 0, 0.0656, 0], ["Ga", "4a", 0.1594, 0.4023, 0.4904], ["S", "4a", 0.0313, 0.4119, 0.1076], ["S", "4a", 0.2019, 0.0898, 0.6358], ["S", "4a", 0.3631, 0.4139, 0.117]], "relaxed_in": "MS2", "starting_structure": "a measured one from the Crystallography Open Database", "before_relaxation": {"space_group": "Cc", "cell": {"a": 11.107, "b": 6.395, "c": 7.021, "beta": 121.17}, "sites": [["Ga", "4a", 0, 0.0679, 0], ["Ga", "4a", 0.1581, 0.4023, 0.4905], ["S", "4a", 0.0262, 0.416, 0.1072], ["S", "4a", 0.2053, 0.0861, 0.6318], ["S", "4a", 0.3625, 0.4075, 0.1157]]}}, "values": {"volume_Å3_per_atom": 22.07, "density_g_per_cm3": 3.55, "formation_energy_eV_per_atom": -0.718, "band_gap_eV": 2.31, "least_direct_gap_eV": 2.31, "magnetic_order": "none"}, "measured": ["Measured at 294 K: a = 11.107 Å, b = 6.395 Å, c = 7.021 Å and β = 121.17° (Zeitschrift für Kristallographie - New Crystal Structures 216, 327, 2001; COD 8101056). The relaxed volume is 3.4% larger. In the measured cell, the relaxed fractional coordinates put every atom within 0.07 Å of its measured place."], "notes_on_the_results": {"notes": ["Relaxed Ga₂S₃: space group Cc, 10 atoms in the primitive cell, 22.07 Å³ per atom, 3.55 g/cm³", "Neighbours: Ga1 has 4 S at 2.21 to 2.33 Å [GaS₄ tetrahedron, angles 103 to 117°]. Ga2 has 4 S at 2.20 to 2.33 Å [GaS₄ tetrahedron, angles 106 to 115°]. S1 has 3 Ga (1 at 2.31 and 2 at 2.33 Å). S2 has 2 Ga at 2.20 and 2.21 Å (107° apart). S3 has 3 Ga (1 at 2.31 and 2 at 2.32 Å). The shortest Ga–Ga distance is 3.54 Å.", "Formation energy: −0.718 eV per atom, from α-Ga (space group Cmce) and orthorhombic S₈ (space group Fddd).", "Magnetism: no moments survive from a start with parallel spins.", "Band gap (MS2): 2.31 eV, direct, at Γ."]}, "run_times": {"this_calculation": ["VASP, MS2 single point (10 atoms, 3×3×3 k-mesh, spin-polarised, light settings): 3.2 min on 4 vCPUs (AMD EPYC).", "VASP, MS2 single point (10 atoms, 100 k-points): 1.8 min on 16 vCPUs (Intel Xeon).", "The learned potential PET-OMat, finite-difference Hessian to precondition DFT's relaxation (10 atoms): 9 s on 4 vCPUs (Intel Xeon).", "VASP, MS2 relaxation (10 atoms, 3×3×3 k-mesh, 4 steps): 4.0 min on 16 vCPUs (Intel Xeon).", "VASP, MS2 single point with band energies (10 atoms, 48 k-points, bands at 113 k-points): 4.9 min on 16 vCPUs (Intel Xeon).", "Together these used 3.0 vCPU-hours."]}}